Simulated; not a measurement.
{"material": "amorphous SiO₂/largely crystalline HfO₂ with an oxide layer of 50% Ag and 50% Sn", "family": "dipole layers between amorphous silica and largely crystalline hafnia", "design": {"dopant": "Ag", "codopant": "Sn", "share": 50}, "added_cations_1e14_per_cm2": {"Ag": 3.63, "Sn": 3.63}, "method": "Learned potentials made this structure. NEP89 quenched the two films, and PET-MAD relaxed them, and then, with every mass set to 25 u, melted the middle of the stack at 5000 K, held it at 3200 K for 4.5 ps, cooled it to 1400 K in 9 ps and then to 100 K, and relaxed it. r²SCAN at 500 eV (PAW, Γ point, dipole correction) then relaxed it for up to 12 steps, towards 0.12 eV/Å. Atoms tagged 0 stayed where the potentials put them, and those tagged 2 moved as one body. The undoped stacks' and crystalline oxides' values were calculated beforehand in the DFT code, with the same PAW files. A threshold shift is the vacuum step of a blank, which is the same stack with a layer of HfO₂, less this stack's.", "check_against_measurements": "This method missed its check: for six elements, differences between mean shifts were 0.32 V off, where 0.25 was allowed and predicting no change gives 0.44. That supports a large change's direction, and not its size. The other quantities are unchecked. No measured shift was compared for Ag. No measured shift was compared for Sn.", "limits": "There is no silicon channel, gate metal or fixed charge, and the layer was put at the interface by hand. The potentials have no explicit long-range electrostatics. PET-MAD's energies favour large dipoles more than r²SCAN's do, so it probably exaggerates differences between layers. The slab's free faces can set its gap. The melt's height is fixed by an assumed volume for each oxide, which the added thickness mostly repeats.", "note": "This is one small glass. Its step scatters from glass to glass by 0.6 to 1.2 V, depending on the layer, so only the mean of many is a prediction. A state's shares are as the DFT code divides it among the atoms, and another division would give other shares.", "zero_of_the_shifts": "The blank only adds HfO₂ to HfO₂, which should shift nothing, yet its vacuum step lies 0.26 ± 0.05 V from that of the stack with no layer, for an unknown cause. So the zero of these shifts is unsure by about that much, and those from the blank were mostly more negative than the measured ones.", "threshold_shift_of_all_cells_V": {"mean": -0.548, "standard_error": 0.089, "cells": 108, "mean_from_the_stack_with_no_layer": -0.274}, "r2SCAN": {"vacuum_step_hafnia_less_silica_eV": -0.222, "slab_gap_eV": 2.428, "highest_filled_state_shares": {"O": 0.72, "Si": 0.0, "Hf": 0.03, "Sn": 0.01, "Ag": 0.24}, "lowest_empty_state_shares": {"O": 0.45, "Si": 0.03, "Hf": 0.03, "Sn": 0.09, "Ag": 0.41}, "threshold_shift_V": -2.164, "largest_force_left_eV_per_angstrom": 0.141, "dopants": {"Ag": {"effective_coordination_number": 2.5, "oxygen_bond_angstrom": 2.248, "share_of_its_oxygens_on_Si": 0.3, "share_of_its_oxygens_on_Hf": 0.8}, "Sn": {"effective_coordination_number": 4.7, "oxygen_bond_angstrom": 2.009, "share_of_its_oxygens_on_Si": 0.12, "share_of_its_oxygens_on_Hf": 0.82}}, "Si_O_Si_bridges": 43, "oxygens_on_one_Si": 9, "O_O_bonds": 0}, "structure_from_the_learned_potentials": {"cell_angstrom": [10.5, 10.5, 29.0], "elements": "O Si Si Si O O O Si O O O Si Si O Si O Si Si Si O Si O O Si O O O Si Si O O O O O Si O O Si O O Si O O O O Si O O Si O O O O Si O Si O O O Si Si O O Si O O O O O O O O Hf O O Hf O O O O Hf O O Hf Hf O Hf O O O Hf O Hf O O O O O Hf O Hf O O O Hf O O Hf O O Hf Hf O O Hf O O O O Hf Hf O O O O Hf O Hf O O Hf O O O Hf O O O Hf O Hf O O Hf Sn O Ag Sn O Ag O O O O Ag O Ag Sn O O Sn O", "tags": "111000111110010001101110010110011100010110000011001010110000011100100001212122111212211222111112212121112212111121222211221111222212112222221121111111111111111111", "positions_angstrom": [[4.068, 2.894, 12.205], [4.547, 4.209, 11.364], [6.699, 6.965, 9.134], [1.159, 3.825, 6.007], [6.919, 7.622, 6.023], [6.469, 1.469, 6.244], [10.413, 4.11, 9.961], [10.134, 4.007, 11.592], [2.273, 1.017, 12.723], [7.984, 0.837, 11.432], [3.566, 8.188, 10.569], [8.874, 3.632, 6.333], [10.361, 4.846, 8.508], [7.37, 10.204, 17.858], [3.841, 4.795, 5.811], [1.033, 4.197, 7.594], [7.846, 0.888, 6.922], [8.302, 1.362, 9.905], [3.405, 9.748, 10.206], [4.77, 3.497, 5.412], [7.532, 4.361, 10.546], [9.898, 1.045, 9.848], [6.751, 7.896, 14.841], [8.081, 8.376, 6.907], [1.217, 0.791, 8.244], [8.647, 4.76, 11.681], [1.856, 8.238, 7.425], [10.448, 7.36, 16.332], [0.481, 10.486, 9.376], [8.982, 2.022, 6.626], [10.392, 9.069, 8.876], [6.158, 4.189, 11.352], [6.006, 7.364, 10.534], [4.971, 8.112, 12.774], [2.26, 1.358, 7.141], [3.602, 4.779, 7.41], [3.718, 9.927, 8.634], [9.207, 1.009, 12.574], [2.317, 4.683, 5.219], [7.917, 2.941, 9.852], [3.866, 1.286, 12.441], [7.567, 8.204, 8.466], [1.594, 2.268, 5.992], [10.159, 4.002, 5.381], [4.715, 6.122, 5.489], [6.066, 3.047, 6.295], [4.152, 5.764, 11.736], [4.168, 0.369, 11.08], [0.318, 7.854, 7.9], [0.245, 6.421, 8.674], [1.733, 10.129, 10.499], [8.157, 9.908, 6.366], [4.817, 0.684, 13.622], [4.162, 3.597, 8.352], [0.774, 4.758, 12.401], [4.649, 7.319, 11.451], [7.372, 3.883, 5.771], [3.384, 2.216, 7.954], [7.768, 0.681, 8.507], [3.17, 9.232, 7.258], [5.41, 7.195, 6.499], [3.977, 3.968, 9.877], [7.512, 5.606, 9.507], [1.436, 10.166, 12.332], [5.585, 6.609, 8.014], [2.811, 0.039, 6.365], [2.663, 2.773, 17.459], [9.612, 7.793, 6.779], [8.996, 4.578, 7.655], [4.389, 8.449, 6.567], [5.712, 3.369, 7.867], [9.514, 6.038, 16.551], [4.273, 0.124, 23.353], [4.478, 6.076, 15.873], [5.746, 0.125, 21.968], [2.671, 0.088, 19.613], [2.981, 8.882, 23.725], [8.266, 7.123, 21.773], [4.543, 0.085, 19.114], [6.804, 8.796, 20.115], [8.671, 4.084, 16.324], [8.269, 3.624, 21.774], [6.421, 10.468, 15.472], [4.273, 3.624, 23.355], [6.857, 5.377, 22.259], [6.266, 4.668, 17.232], [2.962, 7.203, 16.712], [5.74, 7.126, 21.965], [0.174, 1.874, 23.776], [0.174, 8.876, 23.778], [6.335, 3.387, 18.955], [9.576, 5.855, 19.658], [9.423, 3.676, 19.93], [7.064, 1.802, 20.039], [1.652, 5.551, 20.179], [3.02, 0.125, 21.767], [5.421, 8.873, 23.781], [1.681, 8.895, 20.165], [9.525, 3.624, 23.356], [9.558, 0.799, 17.549], [1.607, 5.379, 22.254], [1.682, 0.268, 17.889], [3.829, 8.952, 15.677], [8.35, 3.589, 18.281], [1.61, 1.876, 22.252], [0.489, 7.128, 21.963], [4.458, 4.004, 19.121], [6.86, 1.874, 22.261], [9.734, 1.707, 20.014], [9.39, 8.575, 19.561], [5.693, 9.124, 18.477], [7.909, 7.016, 19.604], [5.745, 3.626, 21.968], [7.005, 5.219, 20.094], [1.61, 8.877, 22.251], [0.494, 0.126, 21.962], [0.172, 5.376, 23.778], [5.419, 5.376, 23.781], [6.883, 7.376, 17.855], [2.5, 3.89, 19.413], [9.523, 7.125, 23.355], [8.271, 0.118, 21.775], [0.534, 3.598, 18.748], [4.496, 3.218, 15.086], [8.828, 0.609, 14.073], [8.552, 0.21, 19.512], [3.018, 3.627, 21.771], [9.528, 0.122, 23.354], [8.232, 5.377, 23.729], [8.234, 1.877, 23.73], [8.504, 10.451, 16.039], [2.978, 5.381, 23.725], [1.262, 7.118, 15.383], [2.092, 1.944, 20.133], [6.859, 8.875, 22.258], [3.014, 7.134, 21.769], [0.493, 3.627, 21.963], [2.982, 1.878, 23.724], [4.27, 7.127, 23.354], [5.422, 1.874, 23.781], [0.569, 7.286, 19.614], [4.052, 8.031, 18.16], [8.232, 8.874, 23.731], [4.205, 4.132, 16.885], [6.467, 6.387, 16.122], [9.842, 2.511, 12.239], [7.904, 6.452, 13.221], [0.736, 1.986, 17.539], [9.545, 8.712, 16.04], [3.601, 0.512, 16.644], [1.998, 8.842, 12.881], [2.748, 5.368, 17.621], [7.539, 5.109, 14.992], [10.372, 10.421, 12.197], [0.831, 4.012, 14.398], [7.785, 2.293, 15.778], [1.259, 6.808, 13.026], [5.879, 1.908, 15.485], [0.929, 7.58, 17.703], [5.448, 2.283, 17.444], [5.256, 9.192, 14.375], [10.424, 3.098, 16.06]]}, "structure_after_r2SCAN": {"cell_angstrom": [10.5, 10.5, 29.0], "elements": "O Si Si Si O O O Si O O O Si Si O Si O Si Si Si O Si O O Si O O O Si Si O O O O O Si O O Si O O Si O O O O Si O O Si O O O O Si O Si O O O Si Si O O Si O O O O O O O O Hf O O Hf O O O O Hf O O Hf Hf O Hf O O O Hf O Hf O O O O O Hf O Hf O O O Hf O O Hf O O Hf Hf O O Hf O O O O Hf Hf O O O O Hf O Hf O O Hf O O O Hf O O O Hf O Hf O O Hf Sn O Ag Sn O Ag O O O O Ag O Ag Sn O O Sn O", "tags": "111000111110010001101110010110011100010110000011001010110000011100100001212122111212211222111112212121112212111121222211221111222212112222221121111111111111111111", "positions_angstrom": [[3.877, 3.07, 12.15], [4.5, 4.339, 11.347], [6.671, 7.0, 9.156], [1.159, 3.825, 6.007], [6.919, 7.622, 6.023], [6.469, 1.469, 6.244], [10.425, 4.121, 9.947], [10.114, 4.075, 11.567], [2.129, 1.144, 12.643], [7.945, 0.931, 11.412], [3.531, 8.3, 10.632], [8.874, 3.632, 6.333], [10.361, 4.846, 8.508], [7.169, 10.679, 17.789], [3.841, 4.795, 5.811], [1.033, 4.197, 7.594], [7.846, 0.888, 6.922], [8.277, 1.421, 9.885], [3.343, 9.831, 10.201], [4.77, 3.497, 5.412], [7.494, 4.39, 10.576], [9.871, 1.075, 9.826], [6.718, 8.506, 14.916], [8.081, 8.376, 6.907], [1.217, 0.791, 8.244], [8.626, 4.753, 11.676], [1.856, 8.238, 7.425], [10.308, 7.8, 16.296], [0.438, 10.506, 9.359], [8.982, 2.022, 6.626], [10.392, 9.069, 8.876], [6.106, 4.193, 11.354], [5.966, 7.487, 10.516], [4.945, 8.27, 12.818], [2.26, 1.358, 7.141], [3.602, 4.779, 7.41], [3.718, 9.927, 8.634], [9.152, 1.138, 12.556], [2.317, 4.683, 5.219], [7.88, 2.991, 9.813], [3.704, 1.466, 12.339], [7.567, 8.204, 8.466], [1.594, 2.268, 5.992], [10.159, 4.002, 5.381], [4.715, 6.122, 5.489], [6.066, 3.047, 6.295], [4.156, 5.896, 11.728], [4.035, 0.558, 10.978], [0.318, 7.854, 7.9], [0.245, 6.421, 8.674], [1.657, 10.164, 10.5], [8.157, 9.908, 6.366], [4.682, 0.908, 13.48], [4.162, 3.597, 8.352], [0.738, 4.919, 12.33], [4.655, 7.46, 11.497], [7.372, 3.883, 5.771], [3.384, 2.216, 7.954], [7.768, 0.681, 8.507], [3.17, 9.232, 7.258], [5.41, 7.195, 6.499], [3.975, 4.073, 9.843], [7.467, 5.643, 9.542], [1.336, 10.261, 12.313], [5.585, 6.609, 8.014], [2.811, 0.039, 6.365], [2.487, 3.259, 17.326], [9.612, 7.793, 6.779], [8.996, 4.578, 7.655], [4.389, 8.449, 6.567], [5.712, 3.369, 7.867], [9.32, 6.525, 16.541], [4.072, 0.665, 23.231], [4.357, 6.558, 15.778], [5.544, 0.666, 21.846], [2.488, 0.611, 19.499], [2.779, 9.422, 23.603], [8.064, 7.664, 21.651], [4.342, 0.564, 18.956], [6.571, 9.297, 19.998], [8.421, 4.544, 16.243], [8.068, 4.165, 21.652], [6.222, 10.946, 15.432], [4.072, 4.165, 23.233], [6.656, 5.918, 22.137], [6.209, 5.119, 17.03], [2.811, 7.67, 16.606], [5.539, 7.666, 21.843], [-0.027, 2.415, 23.654], [-0.028, 9.416, 23.656], [6.176, 3.944, 18.893], [9.383, 6.379, 19.579], [9.284, 4.226, 19.84], [6.866, 2.329, 19.932], [1.464, 6.08, 20.052], [2.819, 0.666, 21.645], [5.22, 9.414, 23.659], [1.475, 9.436, 20.047], [9.324, 4.165, 23.234], [9.355, 1.273, 17.448], [1.406, 5.92, 22.132], [1.488, 0.771, 17.776], [3.677, 9.399, 15.584], [8.177, 4.086, 18.217], [1.409, 2.417, 22.13], [0.288, 7.669, 21.841], [4.292, 4.592, 18.94], [6.659, 2.415, 22.139], [9.565, 2.237, 19.874], [9.188, 9.089, 19.44], [5.473, 9.583, 18.352], [7.718, 7.546, 19.486], [5.544, 4.166, 21.846], [6.791, 5.76, 19.971], [1.408, 9.418, 22.129], [0.293, 0.667, 21.84], [-0.029, 5.917, 23.656], [5.217, 5.917, 23.659], [6.678, 7.847, 17.747], [2.337, 4.435, 19.283], [9.322, 7.666, 23.233], [8.07, 0.659, 21.653], [0.376, 4.146, 18.641], [4.352, 3.635, 14.973], [8.704, 0.888, 14.053], [8.351, 0.748, 19.416], [2.817, 4.168, 21.649], [9.327, 0.663, 23.232], [8.03, 5.918, 23.607], [8.033, 2.418, 23.608], [8.307, 10.815, 16.009], [2.777, 5.922, 23.602], [1.057, 7.508, 15.28], [1.918, 2.476, 19.994], [6.658, 9.416, 22.136], [2.812, 7.675, 21.647], [0.292, 4.168, 21.841], [2.78, 2.419, 23.602], [4.069, 7.668, 23.232], [5.221, 2.415, 23.659], [0.382, 7.816, 19.529], [3.829, 8.477, 18.09], [8.03, 9.415, 23.609], [4.044, 4.608, 16.755], [6.355, 6.875, 15.973], [9.895, 2.568, 12.182], [9.023, 6.877, 13.829], [0.533, 2.487, 17.503], [9.43, 9.149, 15.988], [3.345, 1.027, 16.433], [1.944, 8.958, 12.877], [2.566, 5.834, 17.464], [7.466, 5.661, 14.809], [10.259, 10.461, 12.238], [0.561, 4.467, 14.379], [7.632, 2.784, 15.616], [1.182, 6.976, 12.873], [5.733, 2.366, 15.481], [0.81, 8.059, 17.617], [5.292, 2.817, 17.39], [5.144, 9.573, 14.308], [10.207, 3.598, 16.04]]}, "run_times": ["melt and quench of 2 cells with the learned potential PET-MAD, 64 runs (162 atoms): 2,588 to 4,811 s each on 4 vCPUs (AMD EPYC, Intel Xeon).", "r²SCAN relaxation, 127 runs (162 atoms): 123 to 1,212 s each on 16 vCPUs (AMD EPYC, Intel Xeon).", "HSE06 single point, 3 runs (162 atoms): 427 to 565 s each on 16 vCPUs (AMD EPYC)."]}